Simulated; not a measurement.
{"formula": "Au3Sn2Sb2", "space_group": "C2/m", "property": "relaxed structure and formation energy", "method": {"name": "r²SCAN+rVV10", "program": "dft"}, "notes": ["A learned potential took the relaxation's first steps, and DFT finished it. No distortion of lower symmetry was looked for, except any that an order of spins or orbitals brings, so the crystal may be unstable against one.", "The values with spin–orbit coupling rest on a further run, with no atom moved. All the others leave it out.", "The hull is built from a list of measured and predicted phases of these elements, in the same method. Most of those were relaxed by a learned potential and then loosely by DFT, which in a few left the potential's cell as it was.", "In our tests the cohesive energies of 22 transition metals missed by 0.4 eV per atom on average, and a compound carries its elements' errors in proportion.", "The states at the Fermi level are averaged over about 0.1 eV.", "A label such as Au1 counts that element's sites, in the structure's order.", "The formation energy is relative to fcc Au, grey Sn and rhombohedral Sb."], "structure": {"cell": {"a": 13.652, "b": 4.3, "c": 5.859, "beta": 94.41}, "sites": [["Au", "2a", 0, 0, 0], ["Au", "4i", 0.1841, 0, 0.7371], ["Sn", "4i", 0.1906, 0, 0.2523], ["Sb", "4i", 0.4504, 0, 0.2782]], "relaxed_in": "r²SCAN+rVV10", "before_relaxation": {"source": "a calculated one from the Alexandria database", "space_group": "C2/m", "cell": {"a": 14.058, "b": 4.333, "c": 5.927, "beta": 94.7}, "sites": [["Au", "2a", 0, 0, 0], ["Au", "4i", 0.184, 0, 0.7411], ["Sn", "4i", 0.19, 0, 0.2552], ["Sb", "4i", 0.4494, 0, 0.2772]]}}, "values": {"formation_energy_eV_per_atom": -0.043, "energy_above_hull_meV_per_atom": 59, "cohesive_energy_eV_per_atom": 3.47, "band_gap_eV": 0.0, "states_at_fermi_level_per_eV_per_atom": 0.38, "unenhanced_sommerfeld_coefficient_mJ_per_K2_per_mol_of_atoms": 0.89, "density_g_per_cm3": 10.38, "volume_Å3_per_atom": 24.49, "magnetic_order": "none", "formation_energy_with_spin_orbit_eV_per_atom": -0.047, "band_gap_with_spin_orbit_eV": 0.0, "states_at_fermi_level_with_spin_orbit_per_eV_per_atom": 0.37, "dimensions_of_bonding": 3, "is_polar": false, "nearest_neighbours_Å": {"Au–Sn": 2.74, "Au–Sb": 2.81}, "neighbours": {"Au1": "4 Sb at 2.81 Å, 2 Sn at 2.89 Å and 2 Au at 3.05 Å", "Au2": "4 Sn (2 at 2.74, 1 at 2.85 and 1 at 3.01 Å), 2 Sb at 2.82 Å and 1 Au at 3.05 Å", "Sn": "5 Au at 2.74 to 3.01 Å", "Sb": "4 Au (2 at 2.81 and 2 at 2.82 Å) and 1 Sb at 2.84 Å"}, "shortest_distances_of_other_pairs_Å": {"Sn–Sb": 3.54, "Sn–Sn": 3.87}, "lowest_mixture_of_other_formulas": [{"formula": "AuSnSb", "space_group": "Pbca", "share_of_atoms": 0.857, "formation_energy_eV_per_atom": -0.118, "structure_is_by_analogy": true}, {"formula": "Au", "share_of_atoms": 0.143}], "energy_above_that_mixture_meV_per_atom": 59}, "notes_on_the_results": {"notes": ["Another structure of this formula, one from Alexandria in space group C2/m too but with its atoms arranged differently, lies 29 meV per atom below the crystal. That structure has a formation energy of −0.071 eV per atom and 24.0 Å³ per atom, and is listed with 7 atoms in its primitive cell. On its own mesh of k-points, that structure's gap is zero in r²SCAN+rVV10.", "No lower state came from starting with parallel or opposed spins."], "on_the_method": {"known_error": "On compounds with a large volume per atom in our tests, it missed measured formation enthalpies by 0.06 eV per atom and volumes by 1.7% on average. Its competing phases and elements may have used any of our builds. Put on one zero, their energies agreed within 0.13 meV per atom in nine of ten, but about one magnetic run in fifty ended in another state."}}, "run_times": {"relaxation_and_ground_state": ["The learned potential PET-MAD, first guess at the structure, which DFT may not use (7 atoms): 10 s on 4 vCPUs (Intel Xeon).", "r²SCAN+rVV10 single point, 3 runs (7 atoms): from 8 s to 19 s (both of those: 192 k-points, light settings) on 4 vCPUs (Intel Xeon), summing to 39 s.", "r²SCAN+rVV10 single point, 9 runs: from 7 s (7 atoms, 192 k-points, spin-polarised, light settings) to 45 s (14 atoms, 96 k-points, spin-polarised, light settings) on 16 vCPUs, summing to 2.4 min.", "r²SCAN+rVV10 relaxation, 2 runs (7 atoms): 19 s (540 k-points, 6 steps) and 22 s (240 k-points, 7 steps) on 16 vCPUs.", "r²SCAN+rVV10 single point with band energies (7 atoms, 270 k-points, bands at 356 k-points): 9 s on 16 vCPUs (AMD EPYC).", "r²SCAN+rVV10 single point with density of states (7 atoms, 135 k-points, 1,080-point k-mesh for the density of states): 13 s on 16 vCPUs (Intel Xeon).", "r²SCAN+rVV10+SOC single point with density of states (7 atoms, 135 k-points, 1,080-point k-mesh for the density of states): 66 s on 16 vCPUs (Intel Xeon).", "Together these used 76 vCPU-minutes."]}}